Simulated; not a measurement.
{"formula": "Ni4CoFeS8", "space_group": "F-43m", "property": "electric field gradients and quadrupole couplings", "method": {"name": "r²SCAN", "program": "our DFT code", "known_error": "In our tests on 74 crystals, none a known magnet or with a U, 83 quadrupole couplings lay typically 10% from the measured ones, but small ones can be far off, and in four salts with nearly degenerate d orbitals Fe's Mössbauer splittings were mostly 1.6 to 3 times too large."}, "notes": ["The gradients are for atoms at rest. Vzz is the tensor's principal value of largest size. A coupling is the size of eQVzz/h, for the isotope's tabulated quadrupole moment Q (Stone, IAEA, INDC(NDS)-0833, 2021). A site's number counts its element's sites in the structure's order.", "The gradient at Ni is less sure than the known error says. In our repeats of gradients over 0.3 × 10²¹ V/m² that passed our other checks, our DFT code's and VASP's sizes differed by over a quarter at 17 of 48 sites of Ni and 12 of 44 of Ir, against 4% of all others.", "The gradients are those of the magnetic state, whose order, uneven filling of the orbitals or slight distortion can give a site a gradient or an asymmetry that the structure's symmetry forbids. Where it makes a site's atoms differ, the largest is given. An NQR line leaves out the hyperfine field of that order, which would split it.", "The remaining notes are on the crystal's structure and ground state.", "Without a U, r²SCAN can turn an insulating sulfide or selenide with moments into a metal, as r²SCAN did GaV₄S₈ in our tests, though most such metals had no gap in HSE06 either.", "r²SCAN can give a metal moments that are too large, or that the real one lacks, and can choose the wrong order."], "caution": "Some of these results are doubtful; see the notes after them.", "values": {"sites": {"Ni": {"Vzz_1e21_V_per_m2": -1.83, "asymmetry": 0.0, "isotope": "61Ni", "quadrupole_coupling_size_MHz": 7.17, "highest_NQR_line_MHz": 3.59}, "Co": {"Vzz_1e21_V_per_m2": 0.0}, "Fe": {"Vzz_1e21_V_per_m2": 0.0}, "S1": {"Vzz_1e21_V_per_m2": -0.72, "asymmetry": 0.0, "Vzz_axis": "along ⟨111⟩ (towards a neighbouring Fe)", "isotope": "33S", "quadrupole_coupling_size_MHz": 1.2, "highest_NQR_line_MHz": 0.601}, "S2": {"Vzz_1e21_V_per_m2": -0.36, "asymmetry": 0.0, "Vzz_axis": "along ⟨111⟩ (towards a neighbouring Co)", "isotope": "33S", "quadrupole_coupling_size_MHz": 0.602, "highest_NQR_line_MHz": 0.301}}}, "structure": {"cell": {"a": 9.57}, "sites": [["Ni", "16e", 0.6252, 0.6252, 0.6252], ["Co", "4a", 0, 0, 0], ["Fe", "4c", 0.25, 0.25, 0.25], ["S", "16e", 0.3838, 0.3838, 0.3838], ["S", "16e", 0.8669, 0.8669, 0.8669]], "relaxed_in": "r²SCAN", "starting_structure": "a calculated one from the Alexandria database"}, "ground_state": {"method": "r²SCAN", "program": "our DFT code", "energy_above_hull_meV_per_atom": 25, "magnetic_order": "ferrimagnetic"}, "notes_on_the_results": {"notes": ["By Löwdin's projections, S1's p orbital along the axis of Vzz holds 1.56 electrons, and the two across it 1.56 each on average; S2's p orbital along the axis of Vzz holds 1.55 electrons, and the two across it 1.55 each on average. These counts move charge from anions to cations, so they compare only between sites with like neighbours, and to about 0.03 electron. In our tests an imbalance of under 0.2 electron followed the gradient poorly.", "At Ni, a coarser mesh of k-points may change the gradient by up to a quarter, or by 0.04 × 10²¹ V/m² where it is small."]}, "run_times": {"this_property": ["Our DFT code, r²SCAN single point with electric field gradients (14 atoms, 1,024 k-points, spin-polarised): 34 s on 16 vCPUs (AMD EPYC).", "Our DFT code, r²SCAN single point with electric field gradients (14 atoms, 432 k-points, spin-polarised): 66 s on 4 vCPUs (AMD EPYC).", "Our DFT code, r²SCAN single point (14 atoms, 432 k-points, spin-polarised): 82 s on 4 vCPUs (AMD EPYC).", "Together these used 19 vCPU-minutes."]}}